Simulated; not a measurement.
{"material": "β-Al₀.₅Ga₁.₅O₃/β-Al₁.₅Ga₀.₅O₃ on β-Al₀.₅Ga₁.₅O₃(010)", "family": "junctions of β-Ga₂O₃'s alloys", "design": {"substrate": "beta-Al0.5Ga1.5O3", "face": "010", "first": "beta-Al0.5Ga1.5O3", "second": "beta-Al1.5Ga0.5O3"}, "junction": "β-Al₀.₅Ga₁.₅O₃/β-Al₁.₅Ga₀.₅O₃ on β-Al₀.₅Ga₁.₅O₃(010)", "structure": "β-gallia", "substrate": "β-Al₀.₅Ga₁.₅O₃", "face": "(010)", "method": {"program": "dft", "version": "0.2.0 for most permittivities and relaxations of superlattices", "settings": "PAW at 520 eV. Each layer is relaxed in r²SCAN as a strained bulk crystal. Its band edges are those of a dielectric-dependent hybrid, which is PBE0 with its share of exact exchange set once to the inverse of the layer's electronic permittivity in r²SCAN. r²SCAN adds the shifts from a finer k-mesh and from spin–orbit coupling. The potentials at the atoms of an r²SCAN superlattice line up the two layers, whose middles are held while the interfaces relax, and the barriers are the mean of its two interfaces'."}, "check_against_measurements": {"summary": "The barrier for electrons was compared with 10 measured junctions of β-(Al,Ga)₂O₃ on β-Ga₂O₃ (Bhuiyan et al., 2020, 2021 and 2023; Wakabayashi et al., 2018), each a valence offset from photoemission plus measured gaps, with up to 52% Al, which was rounded to eighths. Its mean error was 0.07 eV in a value and 0.12 eV in a change between two junctions, but nine of the ten come from one laboratory and are uncertain by 0.15 to 0.2 eV, and four are on (100), which isn't offered here since its calculated value depends by up to 0.2 eV on where the alloy's cell is cut. The barrier for holes, on which the type of alignment rests, failed its check, and the face's effect, alloys with In or more Al, other substrates and the gaps are unchecked.", "properties": {"barrier for electrons": {"bar": "met", "least_change_taken_as_resolved": "0.2 eV"}}, "failed": {"barrier for holes": "an error in a change of 0.133 eV, against a bar of 0.06 and 0.125 for predicting no change"}}, "warnings": "An alloy is one small ordered cell, the interfaces are undoped, and the atoms don't vibrate. Whether a layer could be grown, or would relax its strain, separate or take another structure, is untested.", "definitions": "The barrier for electrons is the second layer's conduction edge less the first's, and that for holes is the first's valence edge less the second's. Of the four methods, the last is the result, and the only one that the check against measurements speaks of. The substrate only sets the lattice in the plane. Strain is positive under tension, against a lattice that in an alloy is interpolated linearly between calculated ones.", "barriers_from_the_first_layer_into_the_second_eV": {"r²SCAN": {"electrons": 0.928, "holes": -0.096}, "HSE06": {"electrons": 0.878, "holes": -0.05}, "dielectric-dependent hybrid": {"electrons": 1.01, "holes": 0.192}, "that hybrid with spin–orbit coupling": {"electrons": 1.01, "holes": 0.192}}, "calculated_alignment": "straddling (type I)", "layers": [{"material": "β-Al₀.₅Ga₁.₅O₃", "is_an_ordered_model_of_an_alloy": true, "strains_along_the_cell_vectors_in_the_plane_percent": [0.0, 0.0], "principal_strains_in_the_plane_percent": [-0.0, 0.0], "strain_along_the_growth_percent": -0.35, "mean_bonds_A": {"Al–O": 1.939, "Ga–O": 1.987, "Ga–O in tetrahedra": 1.842}, "electronic_permittivity_r2scan": 3.55, "share_of_exact_exchange": 0.282, "orbitals_of_the_edges_r2scan": {"valence": {"O 2p": 0.984, "Ga 3d": 0.011}, "conduction": {"O 2s": 0.308, "O 2p": 0.046, "Al 3s": 0.074, "Ga 4s": 0.559, "Ga 4p": 0.012}}, "gap_eV": {"r²SCAN": 3.394, "HSE06": 4.526, "dielectric-dependent hybrid": 5.583, "that hybrid with spin–orbit coupling": 5.583}, "structure_before_relaxing_A": {"symbols": ["O", "O", "O", "O", "O", "O", "O", "O", "O", "O", "O", "O", "Al", "Al", "Ga", "Ga", "Ga", "Ga", "Ga", "Ga"], "cell": [[5.761, 0.0, 0.0], [-2.910677, 11.787965, 0.0], [0.0, 0.0, 3.007]], "positions": [[0.153448, 1.945014, 0.0], [2.739896, 2.039318, 0.0], [0.036881, 5.846831, 0.0], [2.813442, 5.941134, 0.0], [0.110427, 9.748647, 0.0], [2.696875, 9.842951, 0.0], [4.26878, 0.047152, 1.5035], [1.565766, 3.854665, 1.5035], [4.152213, 3.948968, 1.5035], [-1.30189, 7.838997, 1.5035], [1.284557, 7.933301, 1.5035], [-1.418457, 11.740813, 1.5035], [2.962416, 4.007908, 0.0], [-0.112093, 7.780057, 0.0], [1.343246, 1.886074, 1.5035], [1.507077, 9.901891, 1.5035], [4.318034, 1.060917, 0.0], [-1.467711, 10.727048, 0.0], [-0.012373, 4.833066, 1.5035], [2.862695, 6.954899, 1.5035]]}, "structure_after_relaxing_A": {"symbols": ["O", "O", "O", "O", "O", "O", "O", "O", "O", "O", "O", "O", "Al", "Al", "Ga", "Ga", "Ga", "Ga", "Ga", "Ga"], "cell": [[5.761, 0.0, 0.0], [-2.910677, 11.787965, 0.0], [0.0, 0.0, 2.996331]], "positions": [[0.148571, 1.977294, -0.0], [2.762828, 2.112978, -0.0], [0.02595, 5.896006, -0.0], [2.824373, 5.89196, 0.0], [0.087495, 9.674987, 0.0], [2.701752, 9.810671, 0.0], [4.266325, 0.030011, 1.498166], [1.598847, 3.895765, 1.498166], [4.111105, 3.992489, 1.498166], [-1.260782, 7.795476, 1.498166], [1.251476, 7.8922, 1.498166], [-1.416002, 11.757954, 1.498166], [2.954173, 4.044732, -0.0], [-0.10385, 7.743233, 0.0], [1.365793, 1.907407, 1.498166], [1.48453, 9.880558, 1.498166], [4.314434, 1.085655, -0.0], [-1.464111, 10.702311, 0.0], [-0.021219, 4.838561, 1.498166], [2.871541, 6.949404, 1.498166]]}}, {"material": "β-Al₁.₅Ga₀.₅O₃", "is_an_ordered_model_of_an_alloy": true, "strains_along_the_cell_vectors_in_the_plane_percent": [1.66, 1.87], "principal_strains_in_the_plane_percent": [1.64, 1.95], "strain_along_the_growth_percent": -1.19, "mean_bonds_A": {"Al–O": 1.942, "Al–O in tetrahedra": 1.783, "Ga–O in tetrahedra": 1.85}, "electronic_permittivity_r2scan": 3.17, "share_of_exact_exchange": 0.315, "orbitals_of_the_edges_r2scan": {"valence": {"O 2p": 0.979, "Al 3p": 0.01}, "conduction": {"O 2s": 0.289, "O 2p": 0.088, "Al 3s": 0.257, "Al 3p": 0.016, "Ga 4s": 0.338, "Ga 4p": 0.011}}, "gap_eV": {"r²SCAN": 4.227, "HSE06": 5.354, "dielectric-dependent hybrid": 6.784, "that hybrid with spin–orbit coupling": 6.785}, "structure_before_relaxing_A": {"symbols": ["O", "O", "O", "O", "O", "O", "O", "O", "O", "O", "O", "O", "Al", "Al", "Al", "Al", "Al", "Al", "Ga", "Ga"], "cell": [[5.761, 0.0, 0.0], [-2.910677, 11.787965, 0.0], [0.0, 0.0, 2.910831]], "positions": [[0.153448, 1.945014, 0.0], [2.739896, 2.039318, 0.0], [0.036881, 5.846831, 0.0], [2.813442, 5.941134, 0.0], [0.110427, 9.748647, 0.0], [2.696875, 9.842951, 0.0], [4.26878, 0.047152, 1.455416], [1.565766, 3.854665, 1.455416], [4.152213, 3.948968, 1.455416], [-1.30189, 7.838997, 1.455416], [1.284557, 7.933301, 1.455416], [-1.418457, 11.740813, 1.455416], [2.962416, 4.007908, 0.0], [-0.112093, 7.780057, 0.0], [1.343246, 1.886074, 1.455416], [1.507077, 9.901891, 1.455416], [4.318034, 1.060917, 0.0], [-1.467711, 10.727048, 0.0], [-0.012373, 4.833066, 1.455416], [2.862695, 6.954899, 1.455416]]}, "structure_after_relaxing_A": {"symbols": ["O", "O", "O", "O", "O", "O", "O", "O", "O", "O", "O", "O", "Al", "Al", "Al", "Al", "Al", "Al", "Ga", "Ga"], "cell": [[5.761, 0.0, 0.0], [-2.910677, 11.787965, 0.0], [0.0, 0.0, 2.906901]], "positions": [[0.172208, 1.83934, -0.0], [2.764021, 2.012261, 0.0], [0.044659, 5.925891, 0.0], [2.805664, 5.862074, 0.0], [0.086302, 9.775704, 0.0], [2.678115, 9.948625, 0.0], [4.261404, 0.073533, 1.45345], [1.567933, 3.783559, 1.45345], [4.115881, 3.944829, 1.45345], [-1.265559, 7.843136, 1.45345], [1.28239, 8.004406, 1.45345], [-1.411081, 11.714432, 1.45345], [2.924629, 3.976381, 0.0], [-0.074306, 7.811584, 0.0], [1.371791, 1.814563, 1.45345], [1.478532, 9.973402, 1.45345], [4.32765, 1.067733, 0.0], [-1.477327, 10.720232, 0.0], [-0.018378, 4.812423, 1.45345], [2.868701, 6.975542, 1.45345]]}}], "superlattice": {"thicknesses_A": {"β-Al₀.₅Ga₁.₅O₃": 10.5, "β-Al₁.₅Ga₀.₅O₃": 10.2}, "atoms_held": [2, 5, 9, 12, 16, 19, 22, 25, 29, 32, 36, 39, 44, 47, 50, 53, 58, 61, 64, 67, 71, 74, 78, 81, 85, 88, 93, 96, 100, 103, 107, 110, 113, 116, 121, 124, 127, 130, 135, 138], "structure_before_relaxing_A": {"symbols": ["O", "O", "O", "O", "O", "O", "O", "O", "O", "O", "O", "O", "O", "O", "O", "O", "O", "O", "O", "O", "O", "O", "O", "O", "O", "O", "O", "O", "O", "O", "O", "O", "O", "O", "O", "O", "O", "O", "O", "O", "O", "O", "Al", "Al", "Al", "Al", "Al", "Al", "Al", "Ga", "Ga", "Ga", "Ga", "Ga", "Ga", "Ga", "Ga", "Ga", "Ga", "Ga", "Ga", "Ga", "Ga", "Ga", "Ga", "Ga", "Ga", "Ga", "Ga", "Ga", "O", "O", "O", "O", "O", "O", "O", "O", "O", "O", "O", "O", "O", "O", "O", "O", "O", "O", "O", "O", "O", "O", "O", "O", "O", "O", "O", "O", "O", "O", "O", "O", "O", "O", "O", "O", "O", "O", "O", "O", "O", "O", "Al", "Al", "Al", "Al", "Al", "Al", "Al", "Al", "Al", "Al", "Al", "Al", "Al", "Al", "Al", "Al", "Al", "Al", "Al", "Al", "Al", "Ga", "Ga", "Ga", "Ga", "Ga", "Ga", "Ga"], "cell": [[5.761, 0.0, 0.0], [-2.910677, 11.787965, 0.0], [0.0, 0.0, 20.661312]], "positions": [[0.148571, 1.977294, -0.0], [0.148571, 1.977294, 2.996331], [0.148571, 1.977294, 5.992662], [0.148571, 1.977294, 8.988993], [2.762828, 2.112978, 2.996331], [2.762828, 2.112978, 5.992662], [2.762828, 2.112978, 8.988993], [0.02595, 5.896006, -0.0], [0.02595, 5.896006, 2.996331], [0.02595, 5.896006, 5.992662], [0.02595, 5.896006, 8.988993], [2.824373, 5.89196, 2.996331], [2.824373, 5.89196, 5.992662], [2.824373, 5.89196, 8.988993], [0.087495, 9.674987, -0.0], [0.087495, 9.674987, 2.996331], [0.087495, 9.674987, 5.992662], [0.087495, 9.674987, 8.988993], [2.701752, 9.810671, 2.996331], [2.701752, 9.810671, 5.992662], [2.701752, 9.810671, 8.988993], [4.266325, 0.030011, 1.498166], [4.266325, 0.030011, 4.494497], [4.266325, 0.030011, 7.490828], [1.598847, 3.895765, 1.498166], [1.598847, 3.895765, 4.494497], [1.598847, 3.895765, 7.490828], [1.598847, 3.895765, 10.487159], [4.111105, 3.992489, 1.498166], [4.111105, 3.992489, 4.494497], [4.111105, 3.992489, 7.490828], [-1.260782, 7.795476, 1.498166], [-1.260782, 7.795476, 4.494497], [-1.260782, 7.795476, 7.490828], [-1.260782, 7.795476, 10.487159], [1.251476, 7.8922, 1.498166], [1.251476, 7.8922, 4.494497], [1.251476, 7.8922, 7.490828], [-1.416002, 11.757954, 1.498166], [-1.416002, 11.757954, 4.494497], [-1.416002, 11.757954, 7.490828], [-1.416002, 11.757954, 10.487159], [2.954173, 4.044732, -0.0], [2.954173, 4.044732, 2.996331], [2.954173, 4.044732, 5.992662], [2.954173, 4.044732, 8.988993], [-0.10385, 7.743233, 2.996331], [-0.10385, 7.743233, 5.992662], [-0.10385, 7.743233, 8.988993], [1.365793, 1.907407, 1.498166], [1.365793, 1.907407, 4.494497], [1.365793, 1.907407, 7.490828], [1.48453, 9.880558, 1.498166], [1.48453, 9.880558, 4.494497], [1.48453, 9.880558, 7.490828], [1.48453, 9.880558, 10.487159], [4.314434, 1.085655, -0.0], [4.314434, 1.085655, 2.996331], [4.314434, 1.085655, 5.992662], [4.314434, 1.085655, 8.988993], [-1.464111, 10.702311, 2.996331], [-1.464111, 10.702311, 5.992662], [-1.464111, 10.702311, 8.988993], [-0.021219, 4.838561, 1.498166], [-0.021219, 4.838561, 4.494497], [-0.021219, 4.838561, 7.490828], [2.871541, 6.949404, 1.498166], [2.871541, 6.949404, 4.494497], [2.871541, 6.949404, 7.490828], [2.871541, 6.949404, 10.487159], [0.172208, 1.83934, 11.940609], [0.172208, 1.83934, 14.84751], [0.172208, 1.83934, 17.754411], [2.764021, 2.012261, 11.940609], [2.764021, 2.012261, 14.84751], [2.764021, 2.012261, 17.754411], [2.764021, 2.012261, 0.0], [0.044659, 5.925891, 11.940609], [0.044659, 5.925891, 14.84751], [0.044659, 5.925891, 17.754411], [2.805664, 5.862074, 11.940609], [2.805664, 5.862074, 14.84751], [2.805664, 5.862074, 17.754411], [2.805664, 5.862074, 0.0], [0.086302, 9.775704, 11.940609], [0.086302, 9.775704, 14.84751], [0.086302, 9.775704, 17.754411], [2.678115, 9.948625, 11.940609], [2.678115, 9.948625, 14.84751], [2.678115, 9.948625, 17.754411], [2.678115, 9.948625, 0.0], [4.261404, 0.073533, 10.487158], [4.261404, 0.073533, 13.394059], [4.261404, 0.073533, 16.30096], [4.261404, 0.073533, 19.207861], [1.567933, 3.783559, 13.394059], [1.567933, 3.783559, 16.30096], [1.567933, 3.783559, 19.207861], [4.115881, 3.944829, 10.487158], [4.115881, 3.944829, 13.394059], [4.115881, 3.944829, 16.30096], [4.115881, 3.944829, 19.207861], [-1.265559, 7.843136, 13.394059], [-1.265559, 7.843136, 16.30096], [-1.265559, 7.843136, 19.207861], [1.28239, 8.004406, 10.487158], [1.28239, 8.004406, 13.394059], [1.28239, 8.004406, 16.30096], [1.28239, 8.004406, 19.207861], [-1.411081, 11.714432, 13.394059], [-1.411081, 11.714432, 16.30096], [-1.411081, 11.714432, 19.207861], [2.924629, 3.976381, 11.940609], [2.924629, 3.976381, 14.84751], [2.924629, 3.976381, 17.754411], [-0.074306, 7.811584, 11.940609], [-0.074306, 7.811584, 14.84751], [-0.074306, 7.811584, 17.754411], [-0.074306, 7.811584, 0.0], [1.371791, 1.814563, 10.487158], [1.371791, 1.814563, 13.394059], [1.371791, 1.814563, 16.30096], [1.371791, 1.814563, 19.207861], [1.478532, 9.973402, 13.394059], [1.478532, 9.973402, 16.30096], [1.478532, 9.973402, 19.207861], [4.32765, 1.067733, 11.940609], [4.32765, 1.067733, 14.84751], [4.32765, 1.067733, 17.754411], [-1.477327, 10.720232, 11.940609], [-1.477327, 10.720232, 14.84751], [-1.477327, 10.720232, 17.754411], [-1.477327, 10.720232, 0.0], [-0.018378, 4.812423, 10.487158], [-0.018378, 4.812423, 13.394059], [-0.018378, 4.812423, 16.30096], [-0.018378, 4.812423, 19.207861], [2.868701, 6.975542, 13.394059], [2.868701, 6.975542, 16.30096], [2.868701, 6.975542, 19.207861]]}, "structure_after_relaxing_A": {"symbols": ["O", "O", "O", "O", "O", "O", "O", "O", "O", "O", "O", "O", "O", "O", "O", "O", "O", "O", "O", "O", "O", "O", "O", "O", "O", "O", "O", "O", "O", "O", "O", "O", "O", "O", "O", "O", "O", "O", "O", "O", "O", "O", "Al", "Al", "Al", "Al", "Al", "Al", "Al", "Ga", "Ga", "Ga", "Ga", "Ga", "Ga", "Ga", "Ga", "Ga", "Ga", "Ga", "Ga", "Ga", "Ga", "Ga", "Ga", "Ga", "Ga", "Ga", "Ga", "Ga", "O", "O", "O", "O", "O", "O", "O", "O", "O", "O", "O", "O", "O", "O", "O", "O", "O", "O", "O", "O", "O", "O", "O", "O", "O", "O", "O", "O", "O", "O", "O", "O", "O", "O", "O", "O", "O", "O", "O", "O", "O", "O", "Al", "Al", "Al", "Al", "Al", "Al", "Al", "Al", "Al", "Al", "Al", "Al", "Al", "Al", "Al", "Al", "Al", "Al", "Al", "Al", "Al", "Ga", "Ga", "Ga", "Ga", "Ga", "Ga", "Ga"], "cell": [[5.761, 0.0, 0.0], [-2.910677, 11.787965, 0.0], [0.0, 0.0, 20.661312]], "positions": [[0.181008, 1.930375, -0.043566], [0.156578, 1.964461, 2.987707], [0.148571, 1.977294, 5.992662], [0.194146, 1.937565, 9.047547], [2.756493, 2.104754, 2.995257], [2.762828, 2.112978, 5.992662], [2.74279, 2.087758, 9.023608], [0.034302, 5.916687, 0.030898], [0.028084, 5.905337, 3.001108], [0.02595, 5.896006, 5.992662], [0.030585, 5.900422, 8.976636], [2.821423, 5.887471, 3.000259], [2.824373, 5.89196, 5.992662], [2.814564, 5.875187, 8.973496], [0.063245, 9.742801, -0.017666], [0.092182, 9.682303, 3.000893], [0.087495, 9.674987, 5.992662], [0.094505, 9.696787, 8.979832], [2.700886, 9.818246, 2.991268], [2.701752, 9.810671, 5.992662], [2.706689, 9.841848, 8.991465], [4.260734, 0.047454, 1.506133], [4.266325, 0.030011, 4.494497], [4.275261, 0.047644, 7.50022], [1.592948, 3.878345, 1.503038], [1.598847, 3.895765, 4.494497], [1.594682, 3.885509, 7.493563], [1.576158, 3.815712, 10.478105], [4.113709, 3.974095, 1.51193], [4.111105, 3.992489, 4.494497], [4.112848, 3.974214, 7.488821], [-1.264547, 7.817501, 1.51362], [-1.260782, 7.795476, 4.494497], [-1.262117, 7.796631, 7.484392], [-1.265605, 7.818243, 10.451361], [1.259344, 7.922535, 1.490925], [1.251476, 7.8922, 4.494497], [1.253691, 7.898414, 7.491529], [-1.423605, 11.708788, 1.448486], [-1.416002, 11.757954, 4.494497], [-1.409815, 11.760198, 7.486626], [-1.408048, 11.764154, 10.517867], [2.93559, 4.01759, 0.03124], [2.947741, 4.034843, 3.000459], [2.954173, 4.044732, 5.992662], [2.940829, 4.018479, 8.976247], [-0.102361, 7.759723, 3.004895], [-0.10385, 7.743233, 5.992662], [-0.096655, 7.760952, 8.971201], [1.361853, 1.86925, 1.482784], [1.365793, 1.907407, 4.494497], [1.35992, 1.89779, 7.504251], [1.499495, 9.910239, 1.476307], [1.48453, 9.880558, 4.494497], [1.487404, 9.896834, 7.494737], [1.498326, 9.933004, 10.493474], [4.322309, 1.079544, -0.005348], [4.313878, 1.09129, 3.003471], [4.314434, 1.085655, 5.992662], [4.327562, 1.103869, 9.001841], [-1.460974, 10.706914, 2.986491], [-1.464111, 10.702311, 5.992662], [-1.454582, 10.73013, 9.002111], [-0.022582, 4.837009, 1.513111], [-0.021219, 4.838561, 4.494497], [-0.02485, 4.835725, 7.485502], [2.87266, 6.956191, 1.514486], [2.871541, 6.949404, 4.494497], [2.870262, 6.95113, 7.486738], [2.87239, 6.953787, 10.452749], [0.175986, 1.869305, 11.945192], [0.172208, 1.83934, 14.84751], [0.171988, 1.844997, 17.74993], [2.771563, 2.03523, 11.931611], [2.764021, 2.012261, 14.84751], [2.767581, 2.018402, 17.760132], [2.741926, 2.077937, -0.018539], [0.036593, 5.911133, 11.924815], [0.044659, 5.925891, 14.84751], [0.042356, 5.922267, 17.758968], [2.808912, 5.865795, 11.927467], [2.805664, 5.862074, 14.84751], [2.807121, 5.871028, 17.760211], [2.812948, 5.880869, 0.030784], [0.064118, 9.752081, 11.971479], [0.086302, 9.775704, 14.84751], [0.081475, 9.766423, 17.754244], [2.718809, 9.922983, 11.996227], [2.678115, 9.948625, 14.84751], [2.684645, 9.935149, 17.745477], [2.706017, 9.914342, -0.04435], [4.267699, 0.078615, 10.516153], [4.264518, 0.076793, 13.390222], [4.261404, 0.073533, 16.30096], [4.25506, 0.025713, 19.158883], [1.570715, 3.788971, 13.395773], [1.567933, 3.783559, 16.30096], [1.574065, 3.812093, 19.200009], [4.110913, 3.96941, 10.451716], [4.115399, 3.946814, 13.387465], [4.115881, 3.944829, 16.30096], [4.112078, 3.967389, 19.223836], [-1.264, 7.824809, 13.390871], [-1.265559, 7.843136, 16.30096], [-1.263208, 7.824439, 19.222224], [1.261867, 7.927352, 10.473033], [1.27961, 7.996657, 13.394263], [1.28239, 8.004406, 16.30096], [1.278038, 7.99072, 19.213405], [-1.403426, 11.731205, 13.402398], [-1.411081, 11.714432, 16.30096], [-1.412167, 11.730119, 19.214145], [2.931989, 3.995409, 11.924185], [2.924629, 3.976381, 14.84751], [2.926595, 3.994319, 17.762679], [-0.088273, 7.786049, 11.926968], [-0.074306, 7.811584, 14.84751], [-0.079945, 7.801211, 17.759323], [-0.092581, 7.78549, 0.031034], [1.385488, 1.867796, 10.498708], [1.373736, 1.830098, 13.400023], [1.371791, 1.814563, 16.30096], [1.385118, 1.844018, 19.186133], [1.475726, 9.963681, 13.408034], [1.478532, 9.973402, 16.30096], [1.474895, 9.938237, 19.190506], [4.335237, 1.093369, 11.951398], [4.32765, 1.067733, 14.84751], [4.329534, 1.071583, 17.746323], [-1.463491, 10.735798, 11.953173], [-1.477327, 10.720232, 14.84751], [-1.477463, 10.723023, 17.758972], [-1.469526, 10.713345, -0.006726], [-0.017071, 4.816253, 10.453623], [-0.018252, 4.814068, 13.389266], [-0.018378, 4.812423, 16.30096], [-0.017243, 4.819433, 19.224651], [2.864984, 6.972259, 13.388145], [2.868701, 6.975542, 16.30096], [2.866696, 6.974807, 19.223524]]}}, "run_times": ["r²SCAN relaxation of a strained layer in the DFT code, 2 runs (20 atoms): 24 to 26 s each on 16 vCPUs (Intel Xeon).", "r²SCAN bands and permittivity of a strained layer in the DFT code, 2 runs (20 atoms): 60 s each on 16 vCPUs (AMD EPYC).", "r²SCAN, HSE06, dielectric-dependent hybrid and spin–orbit levels of a strained layer in the DFT code, 2 runs (20 atoms): 53 to 65 s each on 16 vCPUs (AMD EPYC).", "r²SCAN relaxation of the superlattice (140 atoms): 152 s on 16 vCPUs (AMD EPYC)."]}